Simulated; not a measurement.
{"material": "Zn0.67Mg0.33O with Y on 8.33% of the cation sites and compensating vacancies on 4.17% of the cation sites, stress-free", "series": ["Zn0.67Mg0.33O with 4 X on cation sites and 2 cation vacancies, in a cell of 48 formula units, stress-free: the element X changes", "Zn0.67Mg0.33O with 2n Y on cation sites and n cation vacancies, in a cell of 48 formula units, stress-free: the number n changes"], "method": "Plane-wave PAW DFT in our DFT code, with static nuclei, in a neutral periodic cell of 48 formula units, Zn26Mg16Y4O48. Structures were searched with the learned potential PET-MAD, which also proposed the steps, and relaxed on r²SCAN+rVV10's forces at the k-point (¼, ¼, ¼). Values in r²SCAN, PBEsol and LDA are each relaxed again in that functional, on its own lattice, and HSE06's are single points on the r²SCAN+rVV10 structures. Energies, gaps and charges are taken on four k-points that include Γ, after a search for lower electronic states, which also tries spin in the main method, and in the others if the gap is narrow. A gap is between the last filled and the first empty level there, a defect's included. The smooth cutoff is centred at 570 eV, or 510 eV in HSE06. The cell's size and c/a are free, and it keeps its hexagonal shape. The cations are in one fixed quasi-random arrangement. Coordinations are Hoppe's effective ones, with their weighted bond lengths. The dopants' and vacancies' sites aren't searched again in the reversed state, so it can differ in energy. Uniform reversal is a climbing elastic band on which the columns of atoms along c are held in step. The atoms are otherwise free. A barrier is its top over the starting state. That top wasn't tested for a second unstable direction, so a lower way may lie beside it. The polarisation is half the charge that a reversal moves along c, by Berry phases. Those phases, and the images' and the reversed state's energies, are at (¼, ¼, ¼). The steepest slope is the field along c at which the band's own path would run downhill throughout. Nothing is relaxed in a field, so it only estimates the intrinsic coercive field. Real films switch by nuclei and moving walls, at lower fields. The free path holds no atoms, and its barrier depends on the cell's size. It was searched with PET-MAD, on which its way between the saddles rests. The other methods have only the saddle that is highest in the main one.", "known_errors": ["The checks against measurements give mean differences, for r²SCAN+rVV10 unless another method is named. Our marks were set beforehand. A value's is in brackets, and changes between compositions or stresses have to be within 50% of their size, with 80% going the right way.", "The polarisation, against the remanent one of AlScN, AlBN, AlYN, AlGdN, GaScN and ZnMgO films: 7% off on 15 values (mark 10%); the changes are 37% off; 6 of 6 go the right way. This met our marks.", "The steepest slope of a uniform reversal's energy against its polarisation, in stress-free cells, against alloy films' coercive fields: 4.0 times as large on 9 values (mark 50%). This missed our marks. In clamped AlScN it's 6 times. Films switch by nuclei and moving walls.", "That slope's relative changes, against those of coercive fields: the changes are 39% off; 12 of 14 go the right way. This met our marks.", "Barriers have no measured values. Other dopants weren't checked, nor the effects of vacancies.", "VASP's r²SCAN+rVV10 differs by 1% on 6 barriers (of 228 meV per formula unit on average).", "In undoped crystals, on 24 barriers (of 409 meV per formula unit on average), the differences from the RPA are 3% for r²SCAN+rVV10, 4% for r²SCAN, 8% for PBEsol, 4% for LDA and 2% for HSE06.", "The free path is searched twice, the second time harder, and the lower sound one is kept. ", "Our DFT code warns that the Berry phases' mesh is coarse, but 2×2×4 k-points changed 7 polarisations by 0.2% at most.", "Another quasi-random arrangement of the dopants changed 12 uniform barriers by 4% on average, and 19 meV per formula unit at most."], "doubts": ["Some of these results are doubtful; see the notes after them."], "starting_state": {"r²SCAN+rVV10": {"a_A": 3.266, "c_A": 5.166, "c_over_a": 1.582, "mean_u": 0.384, "least_and_most_buckling_of_a_column_A": [0.48, 0.69], "volume_per_cation_site_A3": 23.85, "by_element": {"Zn": {"coordination": 4.0, "bond_A": 1.973, "bader_charge_e": 1.27}, "Mg": {"coordination": 4.0, "bond_A": 1.968, "bader_charge_e": 1.73}, "Y": {"coordination": 4.6, "bond_A": 2.203, "bader_charge_e": 2.17}, "O": {"coordination": 3.8, "bond_A": 1.981, "bader_charge_e": -1.45}}}, "gap_eV": {"r²SCAN+rVV10": 2.0, "HSE06": 3.17}}, "uniform_reversal": {"by the layered hexagonal structure": {"motion": "Each buckled layer flattens, and buckles the other way.", "barrier_meV_per_formula_unit": {"r²SCAN+rVV10": 47.6, "r²SCAN": 54.4, "PBEsol": 52.3, "LDA": 50.1, "HSE06": 60.9}, "polarisation_uC_per_cm2": {"r²SCAN+rVV10": 78.4, "r²SCAN": 78.2, "PBEsol": 78.6, "LDA": 80.4}, "steepest_slope_as_a_field_there_and_back_MV_per_cm": {"r²SCAN+rVV10": [9.5, 8.9], "r²SCAN": [11.0, 10.3], "PBEsol": [10.3, 9.5], "LDA": [9.9, 8.8]}, "reversed_state's_energy_meV_per_formula_unit": {"r²SCAN+rVV10": 1.7, "r²SCAN": 1.1, "PBEsol": 1.4, "LDA": 2.8}, "r²SCAN+rVV10": {"anions'_mean_travel_against_the_cations_A": 1.16, "effective_charge_of_an_anion_over_that_travel_e": -2.01, "images": {"charge_switched_uC_per_cm2": [0.0, 6.2, 13.6, 23.6, 36.0, 51.9, 76.4, 103.2, 118.9, 131.8, 141.7, 150.2, 156.7], "energy_meV_per_formula_unit": [0.0, 3.9, 13.6, 27.6, 41.6, 47.7, 41.4, 41.7, 38.0, 28.6, 17.3, 6.2, 1.7], "largest_force_left_eV_per_A": 0.04}}, "top": {"r²SCAN+rVV10": {"a_A": 3.442, "c_A": 4.508, "c_over_a": 1.31, "mean_u": 0.4619, "least_and_most_buckling_of_a_column_A": [0.11, 0.2], "volume_per_cation_site_A3": 23.13, "by_element": {"Zn": {"coordination": 4.2, "bond_A": 2.009, "bader_charge_e": 1.29}, "Mg": {"coordination": 4.5, "bond_A": 2.015, "bader_charge_e": 1.74}, "Y": {"coordination": 4.1, "bond_A": 2.153, "bader_charge_e": 2.15}, "O": {"coordination": 4.1, "bond_A": 2.021, "bader_charge_e": -1.46}}}, "gap_eV": {"r²SCAN+rVV10": 1.96, "HSE06": 3.16}}}}, "lowest_free_path_found": {"search": "PET-MAD relaxed 10 paths, towards 1 reversed state. The one that was kept, by its r²SCAN+rVV10 top, began as the route by the layered hexagonal structure, taken as a moving front. It has 3 high summits in PET-MAD, of which r²SCAN+rVV10 refined 1.", "barrier_meV_per_formula_unit": {"r²SCAN+rVV10": 39.8, "LDA": 41.9, "HSE06": 53.8}, "PET-MAD": {"deepest_well_on_the_way_under_both_polar_states_meV_per_formula_unit": 3}, "r²SCAN+rVV10": {"barrier_eV_per_cell": 1.91, "barrier_over_the_lowest_uniform_one": 0.84, "columns_at_the_top": {"under a fifth of the way": 0, "on their way": 24, "over four fifths of the way": 0}}, "top": {"r²SCAN+rVV10": {"a_A": 3.447, "c_A": 4.49, "c_over_a": 1.302, "mean_u": 0.4686, "least_and_most_buckling_of_a_column_A": [-0.07, 0.29], "volume_per_cation_site_A3": 23.1, "by_element": {"Zn": {"coordination": 4.2, "bond_A": 2.012, "bader_charge_e": 1.29}, "Mg": {"coordination": 4.5, "bond_A": 2.017, "bader_charge_e": 1.74}, "Y": {"coordination": 4.5, "bond_A": 2.179, "bader_charge_e": 2.15}, "O": {"coordination": 4.1, "bond_A": 2.025, "bader_charge_e": -1.46}}}, "gap_eV": {"r²SCAN+rVV10": 1.92, "HSE06": 3.14}}}, "changes": {"from": "ZnO with Mg on 33.3% of the cation sites, stress-free", "the barrier to uniform reversal by the layered hexagonal structure, in meV per formula unit": {"r²SCAN+rVV10": -3.6, "r²SCAN": -5.4, "PBEsol": -7.0, "LDA": -6.3, "HSE06": -9.1, "methods_agree_on_the_sign": "yes"}, "the barrier on the lowest free path found, in meV per formula unit": {"r²SCAN+rVV10": -11.3, "LDA": -14.4, "HSE06": -16.2, "methods_agree_on_the_sign": "yes among these, but there is no value in r²SCAN and PBEsol", "note": "The two paths differ in kind, as only one has its rows in step at its top."}, "the polarisation that reverses by the layered hexagonal structure, in μC/cm²": {"r²SCAN+rVV10": -4.1, "r²SCAN": -4.0, "PBEsol": -4.0, "LDA": -4.5, "methods_agree_on_the_sign": "yes"}}, "r²SCAN+rVV10_structure_at_the_top_by_the_layered_hexagonal_structure": {"cell_A": [[10.326, 0.0, 0.0], [0.0, 11.924, 0.0], [0.0, 0.0, 9.016]], "fractional_positions": {"Zn": "0.0021 0.9971 0.9807; 0.1721 0.2367 0.9944; 0.0032 0.1651 0.2343; 0.0045 0.0000 0.4788; 0.1715 0.2486 0.4712; 0.0043 0.1638 0.7285; 0.1689 0.9222 0.2297; 0.0042 0.4931 0.4779; 0.0032 0.6699 0.7431; 0.1712 0.9224 0.7311; 0.3409 0.1614 0.2385; 0.5046 0.4018 0.2365; 0.5060 0.2401 0.4854; 0.5058 0.8978 0.1947; 0.5075 0.7490 0.4710; 0.4999 0.9040 0.7547; 0.8365 0.2381 0.9942; 0.6642 0.1581 0.2286; 0.6609 0.9904 0.4809; 0.8336 0.2439 0.4682; 0.6686 0.1568 0.7280; 0.8322 0.9240 0.2349; 0.6633 0.5064 0.4662; 0.8304 0.7517 0.4986; 0.6628 0.6713 0.7459; 0.8373 0.9222 0.7261", "Mg": "0.1812 0.4139 0.2229; 0.0015 0.4943 0.9957; 0.1758 0.7532 0.9659; 0.1681 0.7554 0.4976; 0.3336 0.0011 0.9863; 0.5011 0.2456 0.9664; 0.3422 0.9903 0.4690; 0.3373 0.1549 0.7181; 0.5034 0.4114 0.7129; 0.3320 0.6723 0.2363; 0.3450 0.5042 0.4612; 0.3408 0.6717 0.7233; 0.6712 0.9998 0.9746; 0.8222 0.4130 0.2242; 0.8302 0.7562 0.9639; 0.6728 0.6708 0.2136", "Y": "0.1919 0.4181 0.7563; 0.9984 0.6726 0.2289; 0.4967 0.5728 0.0044; 0.8186 0.4164 0.7454", "O": "0.0007 0.9998 0.2152; 0.1743 0.2440 0.2254; 0.0039 0.1658 0.4626; 0.1729 0.4185 0.4528; 0.0050 0.9999 0.7078; 0.1718 0.2422 0.7034; 0.0038 0.1623 0.9625; 0.1561 0.4017 0.9849; 0.0003 0.4920 0.2156; 0.1760 0.7583 0.2032; 0.0025 0.6674 0.4708; 0.1681 0.9159 0.4608; 0.0051 0.5039 0.7196; 0.1670 0.7527 0.7203; 0.0025 0.6645 0.9701; 0.1685 0.9193 0.9617; 0.3348 0.9990 0.2156; 0.5012 0.2425 0.1989; 0.3388 0.1599 0.4722; 0.5045 0.4042 0.4715; 0.3406 0.9901 0.7020; 0.5038 0.2418 0.7153; 0.3325 0.1624 0.9472; 0.4956 0.4046 0.9372; 0.3497 0.5044 0.2344; 0.5003 0.7320 0.2080; 0.3282 0.6729 0.4660; 0.5048 0.9106 0.4385; 0.3541 0.5099 0.6885; 0.5061 0.7490 0.6949; 0.3237 0.6585 0.9494; 0.5008 0.9317 0.9726; 0.6698 0.9970 0.2018; 0.8324 0.2442 0.2238; 0.6681 0.1573 0.4605; 0.8352 0.4161 0.4549; 0.6644 0.9923 0.7156; 0.8345 0.2386 0.7007; 0.6724 0.1651 0.9582; 0.8490 0.4015 0.9752; 0.6556 0.5011 0.2189; 0.8274 0.7638 0.1959; 0.6782 0.6705 0.4468; 0.8366 0.9151 0.4694; 0.6533 0.5123 0.6902; 0.8362 0.7495 0.7274; 0.6784 0.6612 0.9710; 0.8384 0.9207 0.9532"}}, "notes_on_the_results": {"doubts": ["On the route by the layered hexagonal structure, in r²SCAN+rVV10, r²SCAN, PBEsol and LDA, an atom ends on another site than its own, as when it fills a vacancy. That hop is part of the route's energies and of the charge that it moves.", "In r²SCAN and PBEsol no saddle was found near the free path's top, so it has no value there."]}, "run_times": ["one route's r²SCAN+rVV10 relaxations and elastic bands in our DFT code, with starts and steps from PET-MAD (94 atoms): 1,490 s on 8 vCPUs (Intel Xeon).", "a search for paths with PET-MAD, and its r²SCAN+rVV10 saddles in our DFT code, 2 runs (94 atoms): 3,804 to 5,739 s each on 16 vCPUs (Intel Xeon).", "r²SCAN+rVV10 single points in our DFT code, with a search for lower electronic states and Bader charges (94 atoms): 1,151 s on 8 vCPUs (Intel Xeon).", "the phases, bands and saddle relaxed again in r²SCAN, in our DFT code, with steps from PET-MAD (94 atoms): 936 s on 8 vCPUs (Intel Xeon).", "r²SCAN single points in our DFT code, with a search for lower electronic states (94 atoms): 340 s on 8 vCPUs (AMD EPYC).", "the phases, bands and saddle relaxed again in PBEsol, in our DFT code, with steps from PET-MAD (94 atoms): 754 s on 8 vCPUs (Intel Xeon).", "PBEsol single points in our DFT code, with a search for lower electronic states (94 atoms): 142 s on 8 vCPUs (Intel Xeon).", "the phases, bands and saddle relaxed again in LDA, in our DFT code, with steps from PET-MAD (94 atoms): 382 s on 8 vCPUs (Intel Xeon).", "LDA single points in our DFT code, with a search for lower electronic states (94 atoms): 76 s on 8 vCPUs (AMD EPYC).", "HSE06 single points in our DFT code, with a search for lower electronic states (94 atoms): 43 s on one H100.", "r²SCAN+rVV10 single points in our DFT code, with a search for lower electronic states and Berry phases (94 atoms): 495 s on 8 vCPUs (AMD EPYC).", "r²SCAN single points in our DFT code, with a search for lower electronic states and Berry phases (94 atoms): 639 s on 8 vCPUs (AMD EPYC).", "PBEsol single points in our DFT code, with a search for lower electronic states and Berry phases (94 atoms): 255 s on 8 vCPUs (Intel Xeon).", "LDA single points in our DFT code, with a search for lower electronic states and Berry phases (94 atoms): 163 s on 8 vCPUs (AMD EPYC)."]}